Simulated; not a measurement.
{"formula": "Ta2RuPtSn2", "space_group": "I-42d", "property": "large polarons", "method": {"name": "r²SCAN, by Fröhlich's model and Feynman's solution of it, from the band masses, the Born charges and the vibrations at Γ", "program": "dft", "known_error": "In our tests on six simple semiconductors and halides, the electrons' coupling lay within 20% of the value that follows from measurements in five (listed by Devreese, arXiv:cond-mat/0004497) and was half of it in CuCl (whose measured phonon we took from memory), and holes, edges of d or f bands and compounds of Pb, Bi or Po weren't tested."}, "notes": ["Spin–orbit coupling is left out. Where an edge is made of the levels of Ta or Pt or Sn, other than s levels, it can change that carrier's mass severalfold, and the other values change with the mass.", "Masses are in electron masses, at the polar phonons' energy from each band edge, and α is the Fröhlich coupling. The model leaves out short-range forces, which can trap a carrier whatever its α.", "Here k is in the reciprocal vectors of the cell that is given.", "The remaining notes are on the crystal's structure and ground state.", "In an intermetallic compound, boride, carbide or silicide of a transition metal, the gap in r²SCAN can be too wide as well as too narrow."], "caution": "Some of these results are doubtful; see the notes after them.", "structure": {"cell": {"a": 6.205, "c": 12.374}, "sites": [["Ta", "8d", 0.2424, 0.25, 0.125], ["Ru", "4a", 0, 0, 0], ["Pt", "4b", 0, 0, 0.5], ["Sn", "8d", 0.7547, 0.25, 0.125]], "relaxed_in": "r²SCAN", "starting_structure": "a calculated one from the Open Quantum Materials Database"}, "values": {"electron_frohlich_coupling": null, "electron_polaron_binding_meV": null, "electron_polaron_mass_m_e": null, "hole_frohlich_coupling": 0.4, "hole_polaron_binding_meV": 12, "hole_polaron_mass_m_e": 1.2, "mean_longitudinal_polar_phonon_meV": 29}, "ground_state": {"method": "r²SCAN", "program": "dft", "energy_above_hull_meV_per_atom": 0, "magnetic_order": "none"}, "notes_on_the_results": {"notes": ["ε∞ is 18.48 and ε₀ is 27.6, and 1/ε∞ − 1/ε₀, as a mean over directions, is 0.0179. The longitudinal polar modes that screen most lie between 20 and 33 meV.", "Electrons, at the zone-boundary point k = (0, 0, 1): the conductivity mass is 0.32, and α uses ⟨√m⟩² = 0.33, over 2 bands. Summed over the polar modes, α is 0.22, and with a mean phonon of 29 meV the length √(ħ/2mω) is 19.8 Å. The polaron is bound by 6.5 meV, and its mass is 0.33. By direction and band, the masses run from about 0.22 to 0.97 or more, so one mass stands for them only roughly. None of these numbers for the electrons counts as a value, since in r²SCAN another valley at Γ, or a flat stretch of the band, lies within 0.05 eV of their edge, and the model leaves that out.", "Holes, at the zone-boundary point k = (0.5, 0.5, 0): the conductivity mass is 1.1, and α uses ⟨√m⟩² = 1.1, over 2 bands. Summed over the polar modes, α is 0.40, and with a mean phonon of 29 meV the length √(ħ/2mω) is 11.0 Å. The polaron is bound by 11.8 meV, and its mass is 1.2. With the band's anisotropy, the coupling adds to the polaron's mass, to first order, as α = 0.47 would in a round band. By direction and band, the masses run from about 0.57 to 4.2 or more, so one mass stands for them only roughly. Another valley at Γ, 0.06 eV further from the gap, is left out.", "Each band within 0.12 eV of an edge is calculated out to 0.4 Å⁻¹ from it, and interpolated smoothly between the calculated directions. The conductivity mass is from the carriers' mean squared speed in those bands, by Boltzmann's weights. Their kT is set to two fifths of the phonons' energy, so that a parabolic band's current would be carried at that energy.", "For the coupling and the range of masses, a band is taken as a parabola in each direction, which understates α and the polaron's mass where it flattens further out. Where it doesn't reach the phonons' energy, the parabola is fitted where it comes nearest to that, and is rough. In the coupling, a split-off band counts by its Boltzmann factor at 300 K, or is left out if it's over 0.04 eV away and flat in some direction. A polaron's mass is the conductivity mass times the factor that Feynman's whole solution gives for the ellipsoid that best fits its band.", "With so narrow a calculated gap, ε∞ and a light band's mass can be far off, and the polarons' values with them."]}, "run_times": {"this_property": ["r²SCAN DFPT Γ-point phonons, permittivity and Born charges with their ground state (12 atoms, 5×5×5 k-mesh, further k-points of its own for the field's response): 80 s on 16 vCPUs (AMD EPYC).", "r²SCAN single point with band energies, 6 runs (12 atoms, 36 k-points): from 8 s (bands at 3 k-points) to 28 s (bands at 49 k-points) on 4 vCPUs (AMD EPYC), summing to 1.7 min.", "r²SCAN single point with band energies (12 atoms, 36 k-points, bands at 169 k-points): 2.1 min on 4 vCPUs (Intel Xeon).", "Together these used 36 vCPU-minutes."]}}